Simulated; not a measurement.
{"formula": "Ag3In", "space_group": "Pmm2", "property": "optical response and colour of a metal", "method": {"name": "r²SCAN", "program": "dft", "known_error": "In our tests on 21 metals, its reflectance near 633 nm missed the measured one by 4 percentage points in the median, but by 19 to 28 in copper, TiN and AuAl₂, and in an earlier test by 38 in VN."}, "notes": ["The spectrum is that of independent particles, without local fields or spin–orbit coupling. The free electrons' damping isn't calculated, but taken as 0.1 eV. The transitions between bands are smeared by 0.1 eV, and their lifetimes, which would smooth peaks and dips, are left out.", "A reflectance is a flat surface's at normal incidence, and the colour is that of its mirror reflection in daylight. They and ε are means over polarisations. The film is free-standing and has that mean ε, and the sunlight is AM1.5G. The sphere is far smaller than the wavelength, and a value for a range is a mean over photon energy.", "r²SCAN puts the filled d bands of Ag too high, so any transitions from them begin too low, in a true metal by some tenths of an eV.", "The lowest plasmon is taken as the first energy at which ε₁ rises through zero with an ε₂ under 2, or under 5 if that zero is sharp."], "caution": "The crystal's structure or ground state is in some doubt; see the notes after the results.", "structure": {"cell": {"a": 3.125, "b": 4.763, "c": 4.959}, "sites": [["Ag", "1a", 0, 0, 0], ["Ag", "1b", 0, 0.5, 0.3584], ["Ag", "1c", 0.5, 0, 0.4952], ["In", "1d", 0.5, 0.5, 0.8595]], "relaxed_in": "r²SCAN", "starting_structure": "a calculated one from the Alexandria database"}, "values": {"unscreened_plasma_energy_of_free_electrons_eV": 7.91, "least_unscreened_plasma_energy_over_polarisations_eV": 7.25, "polarisation_of_plasmon_and_onset": "along a", "lowest_plasmon_eV": null, "interband_onset_eV": null, "reflectance_percent": {"450 nm": 70, "550 nm": 78, "633 nm": 80, "650 nm": 81}, "permittivity_at_633_nm": {"ε1": -20, "ε2": 13}, "interband_ε2": {"0.5 eV": 41, "0.75 eV": 19, "1 eV": 21, "1.25 eV": 26, "1.5 eV": 28, "2 eV": 11, "3 eV": 6.3, "5 eV": 3.4}, "plasmonic_quality_−ε1/ε2_at_633_nm": 1.6, "colour_CIELAB": {"L*": 91, "a*": -1, "b*": 6, "C*": 6}, "sunlight_absorbed_by_an_opaque_piece_percent": 20, "daylight_through_a_10_nm_film_percent": 29, "width_of_hyperbolic_range_eV": 0.0, "absorption_of_a_small_sphere_in_water_um2_per_um3": {"400 to 700 nm": 18, "700 to 1350 nm": 2.4}, "mean_interband_ε2_from_800_to_2500_nm": 25}, "ground_state": {"method": "r²SCAN", "program": "dft", "energy_above_hull_meV_per_atom": 23, "magnetic_order": "none"}, "notes_on_the_results": {"notes": ["The free electrons' plasma energy is 7.91 eV (8.3 along a, 8.1 along b and 7.3 along c). The plasmon is given for light polarised along a, where the crystal conducts best. That polarisation's ε₁ first rises through zero at 7.28 eV, but with an ε₂ of 2.1 that is too damped to count as a plasmon. With such a loss a zero counts only if its width is under a fifth of its energy, and this one's width is 7.08 eV. That polarisation has no plasmon up to 22 eV. By axis, the lowest plasmons are: none under 8 eV (a zero at 7.28 eV is too damped) along a, 7.83 eV along b and none under 8 eV (a zero at 7.44 eV is too damped) along c.", "Up to 8 eV, the mean ε₂ of the transitions between bands has a local peak of 30 at 1.4 eV. For light polarised along a, the ε₂ of the transitions between bands is already over 1 at 0.3 eV, the lowest energy that is looked at, so no onset is given.", "At 633 nm, depending on the polarisation, it reflects 82% along a, 76% along b and 84% along c, a contrast of 8 points.", "The absorption of a small sphere of it in water has no strong, clear peak between 0.5 and 5 eV, but rises to 128 μm² per μm³ by 5 eV. The sphere's plasmon needs ε₁ near −3.5 and a small ε₂.", "From 7.29 eV to 7.82 eV, ε₁ is negative for one polarisation and positive for another. But to count as hyperbolic it has to be larger in size than ε₂ in both, and no such range is 0.05 eV wide. Within that stretch it comes nearest at 7.58 eV, where ε is 0.15 + 2.1i along a, −0.14 + 2.1i along b and 0.04 + 2.1i along c.", "The remaining notes are on the crystal's structure and ground state.", "The crystal lies 23 meV per atom above another structure of this formula, one built by analogy with a form of Au₃In, in space group Pmmn.", "Another structure of this formula, a measured one (COD 1510013) in space group Pm-3m, lies 10 meV per atom below the crystal."]}, "run_times": {"this_property": ["r²SCAN single point with independent-particle optics (4 atoms, 840 k-points, 420-point k-mesh for the optics, 59 bands, k·p interpolation between the k-points): 79 s on 4 vCPUs (Intel Xeon)."]}}